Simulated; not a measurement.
{"formula": "RbGdTe4", "space_group": "P4/nbm", "property": "surface energy and band edges", "of": {"face": "(1 0 1)", "termination": "Te, with Te at 0.49 Å and RbGd at 0.82 Å beneath it as cut"}, "method": {"name": "r²SCAN+rVV10 on a slab, with HSE06 for the band edges that are marked so", "program": "dft", "known_error": "Magnets with a gap are untested, and on ten faces of other crystals ionisation energies were on average 0.8 eV too low in r²SCAN and 0.4 eV off in HSE06, and up to 1.7 and 1.1 too low."}, "notes": ["The slab was started in the crystal's magnetic order, and no other was tried at the face.", "The band edges are the crystal's own, and leave out the face's states in the gap.", "The moments are sizes, for each element's outermost atoms, however deep those lie. Each is within a sphere whose radius is about 0.4 of its atom's shortest bond, so a change in that bond at the face changes the value by that alone.", "The cut breaks 5.1 Gd–Te (3.22 Å), 5.1 Rb–Te (3.74 Å) and 2.6 Te–Te (2.80 Å) bonds per nm², for the two new faces together.", "The slab's atoms weren't shaken in DFT, so any distortion that orders the orbitals at the face may have been missed. In our tests with a U on six faces whose ions have a choice of orbitals, shaking lowered two surface energies, by 12 and 23%.", "The slab is bare and stoichiometric. A learned potential (PET-OMat, with Tb for Gd) chose its cut and starting positions, from which r²SCAN+rVV10 relaxed it, with its middle held. A reconstruction may have been missed.", "The values leave out spin–orbit coupling.", "The remaining notes are on the crystal's structure and ground state.", "r²SCAN+rVV10 can choose the wrong magnetic order, or give one to a crystal that really has none."], "caution": "Some of these results are doubtful; see the notes after them.", "structure": {"origin_choice": 2, "cell": {"a": 6.871, "c": 8.988}, "sites": [["Rb", "2a", 0.25, 0.25, 0], ["Gd", "2b", 0.25, 0.25, 0.5], ["Te", "8m", 0.1061, 0.8939, 0.2949]], "relaxed_in": "r²SCAN+rVV10", "starting_structure": "a measured one from the Crystallography Open Database", "slab": {"atoms": 72, "thickness_A": 16.4, "surface_cell": {"a": 11.31, "b": 13.74, "gamma": 90.0}}}, "values": {"surface_energy_J_per_m2": 0.55, "ionisation_energy_eV": 3.88, "electron_affinity_eV": 3.41, "ionisation_energy_hse06_eV": 3.96, "electron_affinity_hse06_eV": 3.2, "gap_at_face_eV": 0.19, "empty_surface_states_below_conduction_bottom_eV": 0.29, "tensile_surface_stress_averaged_over_directions_N_per_m": 0.0, "outer_atoms_move_out_from_slab_middle_A": {"Te": -0.16}, "moment_within_spheres_of_topmost_atoms_μB": {"Gd": 7.03}, "their_moment_within_spheres_in_the_crystal_μB": {"Gd": 7.07}}, "ground_state": {"method": "r²SCAN+rVV10", "program": "dft", "energy_above_hull_meV_per_atom": 0, "magnetic_order": "antiferromagnetic"}, "notes_on_the_results": {"notes": ["Relaxing forms new Te–Te bonds of 2.80 Å in place of severed ones.", "The surface energy isn't converged with thickness, or else the two slabs' spins or orbitals are in different states: a thinner slab gives 0.61 J/m².", "Another cut of this face gives 0.51 J/m².", "The remaining notes are on the crystal's structure and ground state.", "In r²SCAN+rVV10, a gap as narrow as this crystal's is often half the real one, or less."]}, "run_times": {"this_property": ["The learned potential PET-OMat, first guess at the structure, which DFT may not use (24 atoms): 7 s on 4 vCPUs (Intel Xeon).", "The learned potential PET-OMat, screening and relaxations of candidate slabs, 4 runs: from 81 s (at most 96 atoms, 1 face) to 11 min (at most 96 atoms, 12 faces) on 16 vCPUs, summing to 17 min.", "r²SCAN+rVV10 relaxation in a fixed cell, 8 runs (spin-polarised, cell with vacuum): from 69 s (48 atoms, 4 k-points, 4 steps) to 5.1 min (72 atoms, 4 k-points, 10 steps) on 16 vCPUs (AMD EPYC), summing to 22 min.", "r²SCAN+rVV10 single point, 15 runs (spin-polarised): from 29 s (24 atoms, 45 k-points) to 3.0 min (72 atoms, 9 k-points, cell with vacuum) on 16 vCPUs, summing to 20 min.", "r²SCAN+rVV10 single point with band energies, 6 runs (spin-polarised): from 16 s (24 atoms, 16 k-points, bands at 1 k-point) to 5.9 min (72 atoms, 9 k-points, bands at 14 k-points, cell with vacuum) on 16 vCPUs (AMD EPYC), summing to 20 min.", "HSE06 single point with band energies, 2 runs (24 atoms, 16 k-points, bands at 2 k-points, spin-polarised): 88 s to 2.1 min each on 32 vCPUs (AMD EPYC).", "PBEsol+U single point, 2 runs (24 atoms, 9 k-points, spin-polarised): 23 to 24 s each on 4 vCPUs (AMD EPYC).", "PBEsol+U search for the lowest filling of the orbitals (24 atoms, 9 k-points, spin-polarised, light settings): 1.8 min on 4 vCPUs (AMD EPYC).", "HSE06 single point, 4 runs (48 atoms, 4 k-points, spin-polarised, cell with vacuum): 8.7 to 13 min each on 16 vCPUs (AMD EPYC), summing to 46 min.", "Together these used 35 vCPU-hours.", "These runs were for 4 cuts of its faces together."]}}